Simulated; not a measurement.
{"material": "amorphous SiO₂/largely crystalline HfO₂ with an oxide layer of P, at 3.6×10¹⁴ cations/cm²", "family": "thinner and thicker dipole layers between amorphous silica and largely crystalline hafnia", "design": {"dopant": "P", "codopant": null, "share": 50, "cations": 4}, "added_cations_1e14_per_cm2": {"P": 3.63}, "method": "Learned potentials made this structure. NEP89 quenched the two films, and PET-MAD relaxed them, and then, with every mass set to 25 u, melted the middle of the stack at 5000 K, held it at 3200 K for 4.5 ps, cooled it to 1400 K in 9 ps and then to 100 K, and relaxed it. r²SCAN at 500 eV (PAW, Γ point, dipole correction) then relaxed it for up to 12 steps, towards 0.12 eV/Å. Atoms tagged 0 stayed where the potentials put them, and those tagged 2 moved as one body. The undoped stacks' and crystalline oxides' values were calculated beforehand in the DFT code, with the same PAW files. A threshold shift is the vacuum step of a blank, which is the same stack with a layer of HfO₂, less this stack's. In trials with P alone, at eight cations a cell, no chain of bonds joined the silica to the hafnia in 3 of 16 cells. The shift of such a cell is that of two separate faces with the oxide between them, and not of a bonded gate stack. The blank's layer has as many cations as this one. What HSE06 adds to the blank is taken from a blank with eight. No cell was tested for whether bonds still join the silica to the hafnia.", "check_against_measurements": "At this dose the method failed its check. With La, Al and Y, mean shifts from the blank were 0.165 V off, where predicting no shift gives 0.166, though the three came out in the measured order. From the stack with no layer, which wasn't the check's zero, they were 0.05 V off. The measured values were interpolated or scaled from other doses, and the other elements and quantities are unchecked at this one. No measured shift was compared for P.", "limits": "There is no silicon channel, gate metal or fixed charge, and the layer was put at the interface by hand. The potentials have no explicit long-range electrostatics. PET-MAD's energies favour large dipoles more than r²SCAN's do, so it probably exaggerates differences between layers. The slab's free faces can set its gap. The melt's height is fixed by an assumed volume for each oxide, which the added thickness mostly repeats.", "note": "This is one small glass. Its step scatters from glass to glass by 0.6 to 1.2 V, depending on the layer, so only the mean of many is a prediction. A state's shares are as the DFT code divides it among the atoms, and another division would give other shares.", "zero_of_the_shifts": "The blank only adds HfO₂ to HfO₂, which should shift nothing, yet its vacuum step lies 0.21 ± 0.05 V from that of the stack with no layer, for an unknown cause. So the zero of these shifts is unsure by about that much, and those from the blank were mostly more negative than the measured ones.", "threshold_shift_of_all_cells_V": {"mean": -0.43, "standard_error": 0.091, "cells": 123, "mean_from_the_stack_with_no_layer": -0.207}, "r2SCAN": {"vacuum_step_hafnia_less_silica_eV": -1.188, "slab_gap_eV": 3.937, "highest_filled_state_shares": {"Si": 0.0, "O": 0.94, "Hf": 0.02, "P": 0.04}, "lowest_empty_state_shares": {"Si": 0.0, "O": 0.4, "Hf": 0.6, "P": 0.0}, "threshold_shift_V": -0.771, "largest_force_left_eV_per_angstrom": 0.413, "dopants": {"P": {"effective_coordination_number": 3.88, "oxygen_bond_angstrom": 1.542, "share_of_its_oxygens_on_Si": 0.13, "share_of_its_oxygens_on_Hf": 0.73}}, "Si_O_Si_bridges": 46, "oxygens_on_one_Si": 4, "O_O_bonds": 0}, "structure_from_the_learned_potentials": {"cell_angstrom": [10.5, 10.5, 28.0], "elements": "Si Si Si O Si O Si O O O O Si Si Si Si O O Si O Si Si O O Si O Si O O Si O O Si O Si O Si Si O Si Si Si O O O O O O O O Si O O O O Si O O O O O O O O O O O O O O O O O O Hf Hf O O O O O O O O O Hf O O O O O O O O Hf O O O Hf O Hf O O Hf O Hf Hf Hf O O O Hf O O Hf Hf O O Hf O O Hf Hf O O O Hf Hf O O Hf Hf O Hf O O O O Hf Hf O O Hf O O O O O O O P O P O O P O O P", "tags": "10111100011101110101110110100110100001000111000001010100100100000101011121111211211122212221211122121122112222222211222211212111121121211212122111111111111111", "positions_angstrom": [[2.812, 6.694, 11.185], [4.583, 10.281, 5.951], [5.603, 6.023, 10.914], [0.7, 10.369, 10.903], [9.202, 9.288, 13.231], [8.253, 3.848, 9.954], [7.96, 3.932, 8.337], [3.571, 0.845, 5.193], [2.392, 4.998, 7.455], [1.833, 2.503, 11.76], [5.895, 6.817, 9.531], [7.309, 6.903, 13.251], [2.43, 1.911, 5.71], [2.941, 1.349, 11.328], [4.454, 3.255, 10.144], [2.94, 0.87, 9.742], [4.439, 0.126, 7.554], [1.756, 3.954, 11.019], [9.932, 1.533, 7.21], [9.358, 4.722, 10.753], [9.619, 10.189, 10.599], [4.34, 6.64, 11.742], [4.771, 2.489, 8.732], [1.485, 9.522, 12.068], [5.43, 4.452, 10.544], [3.667, 1.329, 8.356], [3.081, 6.554, 9.585], [2.744, 3.464, 5.282], [8.448, 7.494, 6.508], [8.488, 9.674, 14.604], [2.745, 0.051, 12.297], [3.612, 7.319, 6.238], [2.017, 5.385, 11.785], [7.721, 10.218, 5.77], [0.664, 5.128, 5.59], [2.115, 6.365, 8.287], [6.062, 6.389, 7.977], [8.023, 5.746, 14.222], [2.249, 4.91, 5.83], [8.604, 1.15, 8.063], [9.87, 1.815, 5.606], [2.946, 3.85, 9.922], [9.591, 8.658, 10.102], [8.571, 7.83, 12.85], [9.361, 3.34, 5.268], [0.924, 1.578, 5.141], [7.606, 2.42, 7.878], [9.434, 7.773, 7.786], [8.337, 8.736, 5.468], [9.812, 7.313, 9.273], [4.711, 6.505, 7.117], [4.37, 2.17, 11.375], [7.852, 10.403, 7.382], [8.811, 10.295, 11.999], [9.651, 4.77, 6.012], [9.295, 4.494, 7.585], [0.712, 6.572, 9.03], [6.132, 10.405, 5.424], [3.072, 6.178, 5.182], [9.066, 6.21, 10.198], [4.128, 8.732, 5.652], [7.008, 7.414, 7.202], [8.808, 6.131, 5.678], [6.715, 4.896, 7.966], [2.352, 7.602, 7.248], [0.36, 9.245, 13.229], [8.712, 0.802, 5.026], [2.066, 8.066, 11.613], [2.51, 1.845, 7.337], [9.027, 0.768, 9.568], [6.852, 6.122, 11.915], [0.285, 4.085, 10.372], [8.658, 1.673, 22.9], [5.794, 7.104, 18.562], [8.326, 10.333, 18.919], [4.608, 5.631, 19.344], [3.846, 7.144, 17.376], [8.628, 3.424, 20.946], [1.134, 2.867, 17.497], [6.8, 10.5, 17.417], [0.973, 8.659, 22.974], [4.812, 8.713, 19.35], [9.825, 5.075, 19.252], [2.02, 4.774, 18.776], [4.782, 5.161, 21.43], [8.661, 8.665, 22.91], [8.625, 10.412, 20.954], [1.951, 0.771, 15.452], [5.902, 3.415, 21.134], [3.412, 1.666, 22.912], [8.631, 6.923, 20.944], [9.385, 10.041, 17.245], [0.658, 6.918, 21.144], [2.79, 2.933, 18.893], [4.218, 3.553, 17.514], [8.874, 7.303, 16.69], [3.413, 8.656, 22.9], [7.372, 6.914, 22.526], [4.471, 1.552, 19.176], [10.038, 5.169, 21.431], [6.072, 7.528, 14.041], [6.108, 7.838, 16.614], [7.366, 3.419, 22.526], [3.379, 6.895, 20.952], [9.247, 7.05, 18.62], [3.198, 10.015, 18.906], [10.038, 8.664, 21.443], [3.372, 10.418, 20.955], [3.373, 3.406, 20.946], [3.411, 5.152, 22.906], [10.038, 1.667, 21.438], [0.971, 1.667, 22.968], [0.968, 5.167, 22.964], [7.369, 10.416, 22.534], [7.889, 8.937, 16.341], [0.784, 6.64, 17.752], [0.65, 3.417, 21.148], [2.123, 10.413, 22.544], [6.222, 8.662, 22.958], [0.651, 10.414, 21.16], [8.165, 3.895, 18.911], [4.622, 7.321, 15.492], [6.217, 5.166, 22.955], [4.77, 5.267, 15.573], [8.658, 5.173, 22.897], [0.766, 4.784, 16.993], [5.65, 1.656, 17.357], [9.678, 1.737, 15.917], [7.334, 5.65, 18.655], [2.121, 6.909, 22.537], [2.65, 6.712, 18.923], [2.108, 8.533, 19.457], [4.781, 1.666, 21.436], [9.836, 8.796, 19.414], [6.219, 1.672, 22.959], [9.695, 1.427, 19.073], [7.512, 8.357, 18.712], [4.789, 8.66, 21.433], [0.458, 0.926, 17.422], [5.897, 10.416, 21.15], [2.49, 4.511, 15.906], [2.122, 3.413, 22.535], [5.904, 6.911, 21.135], [9.004, 3.888, 16.919], [1.857, 9.664, 17.197], [1.898, 1.101, 18.953], [7.157, 2.388, 16.023], [7.006, 2.31, 18.675], [4.443, 2.743, 15.326], [2.793, 10.171, 16.032], [9.38, 4.681, 12.43], [3.961, 4.0, 15.99], [8.658, 3.386, 14.393], [4.026, 0.184, 16.91], [8.6, 2.77, 15.872], [10.422, 5.09, 14.812], [3.344, 8.991, 15.191], [9.214, 4.802, 13.977]]}, "structure_after_r2SCAN": {"cell_angstrom": [10.5, 10.5, 28.0], "elements": "Si Si Si O Si O Si O O O O Si Si Si Si O O Si O Si Si O O Si O Si O O Si O O Si O Si O Si Si O Si Si Si O O O O O O O O Si O O O O Si O O O O O O O O O O O O O O O O O O Hf Hf O O O O O O O O O Hf O O O O O O O O Hf O O O Hf O Hf O O Hf O Hf Hf Hf O O O Hf O O Hf Hf O O Hf O O Hf Hf O O O Hf Hf O O Hf Hf O Hf O O O O Hf Hf O O Hf O O O O O O O P O P O O P O O P", "tags": "10111100011101110101110110100110100001000111000001010100100100000101011121111211211122212221211122121122112222222211222211212111121121211212122111111111111111", "positions_angstrom": [[2.862, 6.649, 11.164], [4.583, 10.281, 5.951], [5.651, 5.986, 10.904], [0.77, 10.318, 10.827], [9.317, 9.276, 13.149], [8.28, 3.835, 9.945], [7.96, 3.932, 8.337], [3.571, 0.845, 5.193], [2.392, 4.998, 7.455], [1.844, 2.483, 11.745], [5.907, 6.812, 9.53], [7.44, 6.923, 13.139], [2.43, 1.911, 5.71], [2.973, 1.348, 11.326], [4.481, 3.242, 10.15], [2.958, 0.862, 9.739], [4.439, 0.126, 7.554], [1.78, 3.934, 11.007], [9.932, 1.533, 7.21], [9.41, 4.717, 10.695], [9.677, 10.2, 10.563], [4.382, 6.576, 11.737], [4.771, 2.489, 8.732], [1.568, 9.495, 11.999], [5.483, 4.424, 10.52], [3.667, 1.329, 8.356], [3.112, 6.51, 9.563], [2.744, 3.464, 5.282], [8.448, 7.494, 6.508], [8.644, 9.628, 14.54], [2.799, 0.034, 12.269], [3.612, 7.319, 6.238], [2.028, 5.37, 11.766], [7.721, 10.218, 5.77], [0.664, 5.128, 5.59], [2.115, 6.365, 8.287], [6.062, 6.389, 7.977], [8.149, 5.801, 14.159], [2.249, 4.91, 5.83], [8.604, 1.15, 8.063], [9.87, 1.815, 5.606], [2.978, 3.838, 9.926], [9.573, 8.672, 10.081], [8.701, 7.829, 12.707], [9.361, 3.34, 5.268], [0.924, 1.578, 5.141], [7.606, 2.42, 7.878], [9.434, 7.773, 7.786], [8.337, 8.736, 5.468], [9.819, 7.328, 9.268], [4.711, 6.505, 7.117], [4.4, 2.151, 11.366], [7.852, 10.403, 7.382], [8.911, 10.337, 11.98], [9.651, 4.77, 6.012], [9.295, 4.494, 7.585], [0.735, 6.615, 9.047], [6.132, 10.405, 5.424], [3.072, 6.178, 5.182], [9.078, 6.196, 10.146], [4.128, 8.732, 5.652], [7.008, 7.414, 7.202], [8.808, 6.131, 5.678], [6.715, 4.896, 7.966], [2.352, 7.602, 7.248], [0.464, 9.215, 13.168], [8.712, 0.802, 5.026], [2.155, 8.044, 11.563], [2.51, 1.845, 7.337], [9.062, 0.785, 9.556], [6.929, 6.081, 11.868], [0.331, 4.072, 10.303], [9.041, 1.712, 22.745], [6.132, 7.12, 18.43], [8.708, 10.421, 18.77], [4.948, 5.606, 19.158], [4.154, 7.281, 17.292], [9.01, 3.463, 20.79], [1.447, 2.935, 17.279], [7.123, 10.445, 17.3], [1.356, 8.698, 22.818], [5.192, 8.768, 19.207], [10.172, 5.046, 19.042], [2.345, 4.791, 18.663], [5.165, 5.2, 21.275], [9.044, 8.704, 22.754], [9.008, 10.451, 20.798], [2.242, 0.807, 15.366], [6.285, 3.454, 20.978], [3.795, 1.705, 22.757], [9.014, 6.962, 20.789], [9.734, 10.073, 17.104], [1.04, 6.956, 20.989], [3.177, 3.0, 18.6], [4.423, 3.333, 16.929], [9.258, 7.242, 16.602], [3.796, 8.695, 22.745], [7.754, 6.953, 22.371], [4.869, 1.659, 19.037], [10.421, 5.208, 21.276], [6.24, 7.64, 13.895], [6.464, 7.73, 16.476], [7.749, 3.458, 22.371], [3.762, 6.934, 20.797], [9.597, 7.089, 18.542], [3.536, 10.022, 18.765], [10.421, 8.703, 21.288], [3.755, 10.457, 20.8], [3.756, 3.444, 20.791], [3.794, 5.191, 22.751], [10.421, 1.706, 21.283], [1.354, 1.706, 22.813], [1.351, 5.206, 22.809], [7.752, 10.455, 22.379], [8.22, 8.85, 16.292], [1.12, 6.724, 17.739], [1.033, 3.456, 20.992], [2.506, 10.452, 22.388], [6.605, 8.701, 22.802], [1.034, 10.453, 21.005], [8.489, 3.905, 18.805], [4.883, 7.377, 15.381], [6.6, 5.204, 22.8], [4.963, 5.374, 15.406], [9.041, 5.212, 22.742], [0.963, 4.872, 16.958], [6.06, 1.576, 17.354], [9.869, 1.758, 15.801], [7.651, 5.648, 18.601], [2.504, 6.948, 22.382], [2.964, 6.751, 18.795], [2.46, 8.585, 19.377], [5.164, 1.705, 21.28], [10.193, 8.849, 19.271], [6.602, 1.711, 22.804], [10.12, 1.451, 18.944], [7.88, 8.372, 18.547], [5.172, 8.699, 21.278], [0.807, 0.976, 17.238], [6.28, 10.455, 20.994], [2.642, 4.862, 15.86], [2.505, 3.452, 22.379], [6.286, 6.95, 20.98], [9.233, 3.917, 16.802], [2.209, 9.671, 17.074], [2.302, 1.173, 18.734], [7.349, 2.462, 15.954], [7.5, 2.152, 18.632], [4.056, 3.211, 14.414], [3.114, 10.206, 15.908], [9.487, 4.736, 12.359], [4.004, 4.143, 15.546], [8.826, 3.435, 14.302], [4.372, 0.228, 16.743], [8.814, 2.81, 15.763], [10.567, 5.172, 14.702], [3.634, 9.058, 15.029], [9.352, 4.87, 13.9]]}, "run_times": ["melt and quench of 2 cells with the learned potential PET-MAD, 64 runs (158 atoms): 2,179 to 6,415 s each on 4 vCPUs (AMD EPYC, Intel Xeon).", "r²SCAN relaxation, 128 runs (158 atoms): 103 to 735 s each on 16 vCPUs (AMD EPYC, Intel Xeon).", "HSE06 single point, 4 runs (158 atoms): 361 to 470 s each on 16 vCPUs (AMD EPYC)."]}